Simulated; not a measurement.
{"formula": "Cs2Re2S5", "space_group": "R-3c", "property": "effective masses", "method": {"name": "r²SCAN+rVV10 without spin–orbit coupling or phonons, as the bare bands' conductivity masses, averaged over each edge's carriers at 300 K", "program": "The DFT code and BoltzTraP2 26.3.1", "known_error": "We have no test on bands as narrow as its holes', whose masses depend strongly on the functional, and whose real carriers often hop as small polarons, while in our tests the electrons' masses of 12 semiconductors were 8% off HSE06's."}, "notes": ["A carrier's mass is the harmonic mean over directions.", "The distance to the next band is the least at one k-point, among the states within 0.1 eV of the edge.", "A density-of-states mass gives the effective density of states at 300 K, and can lie under the conductivity mass where a band isn't parabolic.", "Spin–orbit coupling on its heavy atoms can change the masses markedly.", "Values are capped at 50 mₑ. A heavier mass is only rough, and the interpolation's noise can make it far too light.", "Coordinates of k are in the reciprocal axes of the conventional cell.", "The remaining notes are on the crystal's structure and ground state.", "The gap in r²SCAN+rVV10 is typically 20 to 30% too narrow, by our tests."], "caution": "The crystal's structure or ground state is in some doubt; see the notes after the results.", "structure": {"cell": {"a": 13.795, "c": 28.191}, "sites": [["Cs", "36f", 0.0274, 0.2085, 0.1784], ["Re", "36f", 0.0115, 0.1145, 0.5377], ["S", "6a", 0, 0, 0.25], ["S", "12c", 0, 0, 0.104], ["S", "36f", 0.0213, 0.212, 0.4651], ["S", "36f", 0.0174, 0.2505, 0.5953]], "relaxed_in": "r²SCAN+rVV10", "starting_structure": "a measured one from the Crystallography Open Database"}, "values": {"electron_mass_mₑ": 2.8, "electron_masses_by_direction_mₑ": {"in the ab plane": 3.1, "along c": 2.4}, "electron_density_of_states_mass_mₑ": 4.5, "effective_density_of_conduction_states_at_300_K_per_cm3": 2.4e+20, "conduction_bottom_at": "Γ", "distance_to_the_next_conduction_band_eV": 0.0, "hole_mass_mₑ": "over 50", "hole_masses_by_direction_mₑ": {"in the ab plane": "over 50", "along c": 26}, "hole_density_of_states_mass_mₑ": 18, "effective_density_of_valence_states_at_300_K_per_cm3": 1.9e+21, "valence_top_at": "zone-boundary point k = (0, 0.5, 1)", "distance_to_the_next_valence_band_eV": 0.0}, "ground_state": {"method": "r²SCAN+rVV10", "program": "dft", "energy_above_hull_meV_per_atom": 16, "magnetic_order": "none"}, "notes_on_the_results": {"notes": ["Two bands meet at the conduction bottom, to within 5 meV.", "Holes, whose edge lies at the zone-boundary point k = (0, 0.5, 1): 300 mₑ in the ab plane and 25.5 along c, with a harmonic mean of 65. Their density-of-states mass, with all bands and valleys, is 17.8 mₑ. At the edge's own wavevector, the next band lies 0.01 eV lower. Among the states within 0.1 eV of the edge, that vertical distance falls to zero.", "The remaining notes are on the crystal's structure and ground state.", "The crystal's relaxation moved far from the starting structure."]}, "run_times": {"this_property": ["r²SCAN+rVV10 single point with band energies, 7 runs (54 atoms, 9 k-points): from 7 s (bands at 1 k-point) to 6.7 min (bands at 320 k-points) on 16 vCPUs, summing to 16 min.", "BoltzTraP2, band interpolation and Boltzmann transport (54 atoms, 14 bands, 292 irreducible k-points): 6 s on 4 vCPUs (AMD EPYC).", "Together these used 4.2 vCPU-hours."]}}